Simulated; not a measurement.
{"formula": "Y2Se3", "space_group": "P2_1/m", "property": "spin–orbit splittings at the band edges", "method": {"name": "r²SCAN with spin–orbit coupling", "program": "dft", "known_error": "In our tests on 11 semiconductors with no atom heavier than tellurium, r²SCAN's split-off energies were typically 5% under the measured ones (in Carrier and Wei, arXiv:cond-mat/0403409), while its gaps are usually too narrow, and its spin splittings have had only one test against measurement (Sakano et al., arXiv:1205.3005)."}, "notes": ["The bands, and so the gap, were made self-consistent with spin–orbit coupling, with no atom moved.", "The crystal has an inversion, which with time reversal keeps every level twofold, so no band's spins are split.", "The remaining notes are on the crystal's structure and ground state.", "The gap in r²SCAN+rVV10 is typically 20 to 30% too narrow, by our tests."], "caution": "The crystal's structure or ground state is in some doubt; see the notes after the results.", "values": {"r²SCAN_gap_without_the_coupling_eV": 1.91, "r²SCAN_gap_with_the_coupling_eV": 1.83, "valence_top_at": "Γ", "conduction_bottom_at": "Γ", "valence_split_off_energy_eV": 0.37, "valence_spin_splitting_meV": 0, "valence_spin_splitting_coefficient_α_eV_Å": 0, "conduction_spin_splitting_meV": 0, "conduction_spin_splitting_coefficient_α_eV_Å": 0}, "structure": {"cell": {"a": 7.103, "b": 4.117, "c": 10.027, "beta": 99.83}, "sites": [["Y", "2e", 0.1537, 0.25, 0.142], ["Y", "2e", 0.2672, 0.25, 0.5312], ["Se", "2e", 0.5161, 0.25, 0.3311], ["Se", "2e", 0.7693, 0.25, 0.0212], ["Se", "2e", 0.9324, 0.25, 0.651]], "relaxed_in": "r²SCAN+rVV10", "starting_structure": "a calculated one from the Alexandria database"}, "ground_state": {"method": "r²SCAN+rVV10", "program": "dft", "energy_above_hull_meV_per_atom": 60, "magnetic_order": "none"}, "notes_on_the_results": {"notes": ["Without the coupling, the valence edge at Γ has three levels within 210 meV. With it, the second pair of levels there lies 143 meV lower than the first, and the third 474 meV lower. That fits one threefold level which the crystal field has split, with a split-off energy of 375 meV, though the levels' orbitals weren't examined.", "Without the coupling, the conduction edge isn't a threefold level that lies clear of the other bands, so it gets no split-off energy.", "The remaining notes are on the crystal's structure and ground state.", "The crystal lies 60 meV per atom above another structure of this formula, one from the Materials Project in space group Fddd."]}, "run_times": {"this_property": ["r²SCAN single point, 2 runs (10 atoms): 13 s (36 k-points) and 30 s (144 k-points) on 4 vCPUs (Intel Xeon).", "r²SCAN single point with band energies (10 atoms, 36 k-points, bands at 92 k-points): 11 s on 16 vCPUs (Intel Xeon).", "r²SCAN single point with band energies, 2 runs (10 atoms, 36 k-points): 10 s (bands at 8 k-points) and 22 s (bands at 13 k-points) on 4 vCPUs (Intel Xeon).", "r²SCAN+SOC single point with band energies (10 atoms, 36 k-points, with a search for the band edges over many further k-points): 23 s on 16 vCPUs (Intel Xeon).", "Together these used 14 vCPU-minutes."]}}